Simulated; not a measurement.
{"formula": "GaV4S8", "space_group": "F-43m", "property": "the elastic constants, and the bulk, shear and Young's moduli", "method": {"name": "small strains, starting from the crystal as relaxed in vdW-DF3-opt2", "program": "VASP 6.6.1", "run_in": "vdW-DF3-opt2", "as_run": ["VASP strained the relaxed crystal, in vdW-DF3-opt2."], "in_general": "The cell is strained slightly along each independent direction, its atoms are relaxed, and the elastic constants are read from the stresses, in the ground state's own method and magnetic order. The moduli are Hill's means for a dense polycrystal at 0 K. They say how a perfect crystal gives at first, and nothing of when it yields or breaks. Our DFT code, VASP or ABINIT gives the forces and stresses, and our own scripts fit the constants to them. Outside our DFT code they also relax the atoms, and they correct VASP's stress for its cutoff.", "caveats": ["The ground state's runs didn't search the filling of the open d or f shell, so a state of lower energy, perhaps with a gap, may have been missed."]}, "notes": ["VASP strained the relaxed crystal, in vdW-DF3-opt2."], "caution": "Some of these results are doubtful; see the notes after them.", "structure": {"cell": {"a": 9.581}, "sites": [["Ga", "4a", 0, 0, 0], ["V", "16e", 0.3961, 0.3961, 0.3961], ["S", "16e", 0.1373, 0.1373, 0.1373], ["S", "16e", 0.6303, 0.6303, 0.6303]], "relaxed_in": "vdW-DF3-opt2", "starting_structure": "a measured one from the Crystallography Open Database"}, "values": {"bulk_modulus_in_GPa": null, "shear_modulus_in_GPa": null, "Young's_modulus_in_GPa": null}, "notes_on_the_results": {"notes": ["Stiffness: no reliable result. A strained cell lies 2.4 meV per atom lower than it would if its stress were linear in the strain, so the stresses give no reliable elastic constants. That can happen where a strain lets an open shell's orbitals or spins settle into another state, or where the crystal is near an instability.", "A linear fit to the stresses all the same gives, in GPa, C₁₁ = 139, C₁₂ = 58.5, C₄₄ = 39.2 (atoms relaxed under strains of about 2%). Hill's mean of those gives a bulk modulus of 85.2 GPa and a shear modulus of 39.6 GPa. These numbers may be far off, and don't count as results."]}, "run_times": {"this_calculation": ["The learned potential PET-OMat, finite-difference Hessian to precondition DFT's relaxation, 3 runs (13 atoms): 11 to 15 s each on 4 vCPUs (AMD EPYC), summing to 37 s.", "VASP, vdW-DF3-opt2 relaxation in a fixed cell for the elastic constants, 3 runs (13 atoms, 9×9×9 k-mesh, spin-polarised): from 6.6 min (2 steps) to 73 min (6 steps) on 16 vCPUs (AMD EPYC), summing to 2.4 h.", "Together these used 38 vCPU-hours."]}}